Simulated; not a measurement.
{"formula": "MgSO4", "space_group": "Pnma", "property": "Bader charges", "method": {"name": "r²SCAN, with Bader's analysis of the density", "program": "our DFT code", "known_error": "In our tests on over 100 crystals, our DFT code's and VASP's mean charges of an element differed by 0.01 e in the median, and by about 0.3 e at most, in perchlorates, where our DFT code's match a calculation with all the electrons."}, "notes": ["A Bader charge is not an oxidation state: in a salt it's usually smaller, and in an alloy it also counts how the atoms share the space.", "Our own script averages the atoms' charges, and gives any maximum of the density on a bond between two like atoms of a non-metal or metalloid to those atoms.", "The remaining notes are on the crystal's structure and ground state.", "A crystal with this formula and space group has been made, but this one began from another, predicted structure, and needn't have the same arrangement of atoms.", "The gap in r²SCAN is typically 20 to 30% too narrow, by our tests."], "structure": {"cell": {"a": 9.795, "b": 5.896, "c": 4.84}, "sites": [["Mg", "4c", 0.2207, 0.25, 0.0626], ["S", "4c", 0.4048, 0.25, 0.6209], ["O", "4c", 0.0511, 0.25, 0.8241], ["O", "4c", 0.3796, 0.25, 0.3237], ["O", "8d", 0.1632, 0.5515, 0.2575]], "relaxed_in": "r²SCAN", "starting_structure": "a calculated one from the Alexandria database"}, "values": {"mean_charges_e": {"Mg": 1.79, "S": 4.11, "O": -1.48}, "mean_basin_volumes_Å3": {"Mg": 4.9, "S": 3.3, "O": 15.4}}, "ground_state": {"method": "r²SCAN", "program": "our DFT code", "energy_above_hull_meV_per_atom": 10, "magnetic_order": "none"}, "notes_on_the_results": {"notes": ["The remaining notes are on the crystal's structure and ground state.", "The crystal lies 10 meV per atom above another structure of this formula, a measured one (COD 2300128) in space group Cmcm."]}, "run_times": {"this_property": ["Our DFT code, r²SCAN single point with Bader charges (24 atoms, 144 k-points): 39 s on 4 vCPUs (AMD EPYC)."]}}